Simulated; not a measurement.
{"formula": "C12H26Cl2N2O4Pd", "space_group": "P-1", "property": "effective masses", "method": {"name": "r²SCAN+rVV10 without spin–orbit coupling or phonons, as the bare bands' conductivity masses, averaged over each edge's carriers at 300 K", "program": "The DFT code and BoltzTraP2 26.3.1"}, "notes": ["A carrier's mass is the harmonic mean over directions.", "The distance to the next band is the least at one k-point, among the states within 0.1 eV of the edge.", "A density-of-states mass gives the effective density of states at 300 K, and can lie under the conductivity mass where a band isn't parabolic.", "Values are capped at 50 mₑ. A heavier mass is only rough, and the interpolation's noise can make it far too light.", "Coordinates of k are in the reciprocal axes of the conventional cell.", "The remaining notes are on the crystal's structure and ground state.", "In a crystal of molecules, the gap in r²SCAN+rVV10 was typically 35 to 45% narrower than by G₀W₀ in our tests."], "structure": {"cell": {"a": 6.521, "b": 7.73, "c": 7.763, "alpha": 84.04, "beta": 81.16, "gamma": 87.53}, "sites": [["N", "2i", 0.257, 0.8539, 0.9033], ["H", "2i", 0.0328, 0.5103, 0.6484], ["H", "2i", 0.0604, 0.022, 0.6346], ["H", "2i", 0.1168, 0.373, 0.8253], ["H", "2i", 0.1354, 0.6074, 0.9744], ["H", "2i", 0.205, 0.2923, 0.4445], ["H", "2i", 0.2003, 0.7322, 0.6863], ["H", "2i", 0.2669, 0.9784, 0.4644], ["H", "2i", 0.3253, 0.5374, 0.234], ["H", "2i", 0.3745, 0.3997, 0.555], ["H", "2i", 0.3781, 0.922, 0.9288], ["H", "2i", 0.4089, 0.6105, 0.9344], ["H", "2i", 0.41, 0.7559, 0.2087], ["H", "2i", 0.4565, 0.8071, 0.6738], ["Pd", "1a", 0, 0, 0], ["C", "2i", 0.07, 0.375, 0.6955], ["C", "2i", 0.2276, 0.9993, 0.6034], ["C", "2i", 0.2503, 0.3055, 0.573], ["C", "2i", 0.2694, 0.6774, 0.9962], ["C", "2i", 0.2854, 0.6729, 0.1894], ["C", "2i", 0.2918, 0.8393, 0.7112], ["O", "2i", 0.1053, 0.7296, 0.2981], ["O", "2i", 0.335, 0.145, 0.6404], ["Cl", "2i", 0.2215, 0.1768, 0.108]], "relaxed_in": "r²SCAN+rVV10", "starting_structure": "a measured one from the Crystallography Open Database"}, "values": {"electron_mass_mₑ": 12, "electron_masses_by_direction_mₑ": {"at 2° from [1−10]": 5.0, "at 12° from [110]": 20, "normal to the ab plane": "over 50"}, "electron_density_of_states_mass_mₑ": 10, "effective_density_of_conduction_states_at_300_K_per_cm3": 8e+20, "conduction_bottom_at": "Γ", "distance_to_the_next_conduction_band_eV": 2.88, "hole_mass_mₑ": 37, "hole_masses_by_direction_mₑ": {"at 12° from the normal to the ac plane": 22, "at 18° from [10−1]": 41, "at 21° from a": "over 50"}, "hole_density_of_states_mass_mₑ": 13, "effective_density_of_valence_states_at_300_K_per_cm3": 1.2e+21, "valence_top_at": "zone-boundary point k = (0, 0.5, 0.5)", "distance_to_the_next_valence_band_eV": 0.09}, "ground_state": {"method": "r²SCAN+rVV10", "program": "dft", "energy_above_hull_meV_per_atom": 202, "magnetic_order": "none"}, "notes_on_the_results": {"notes": ["Electrons, whose edge lies at Γ: 5.02 mₑ at 2° from [1−10], 19.8 at 12° from [110] and 120 normal to the ab plane, with a harmonic mean of 11.6. Their density-of-states mass, with all bands and valleys, is 10.1 mₑ. At the edge's own wavevector, the next band lies 3.08 eV higher. Among the states within 0.1 eV of the edge, that vertical distance falls to about 2.88 eV.", "Holes, whose edge lies at the zone-boundary point k = (0, 0.5, 0.5): 21.9 mₑ at 12° from the normal to the ac plane, 41.2 at 18° from [10−1] and 82 at 21° from a, with a harmonic mean of 36.5. Their density-of-states mass, with all bands and valleys, is 13.4 mₑ. At the edge's own wavevector, the next band lies 0.16 eV lower. Among the states within 0.1 eV of the edge, that vertical distance falls to about 0.09 eV."], "on_the_method": {"known_error": "We have no test on crystals of molecules or on bands as narrow as its electrons' and holes', whose masses depend strongly on the functional, and whose real carriers often hop as small polarons."}}, "run_times": {"this_property": ["r²SCAN+rVV10 single point with band energies, 4 runs (47 atoms, 36 k-points): from 10 s (bands at 82 k-points) to 30 s (bands at 320 k-points) on 16 vCPUs (AMD EPYC), summing to 85 s.", "BoltzTraP2, band interpolation and Boltzmann transport (47 atoms, 3 bands, 186 irreducible k-points): 2 s on 4 vCPUs (Intel Xeon).", "Together these used 23 vCPU-minutes."]}}